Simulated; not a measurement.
{"formula": "Ca5AuPb4", "space_group": "P4/mmm", "property": "relaxed structure and formation energy", "method": {"name": "r²SCAN", "program": "our DFT code", "known_error": "On alloys and other crystals with few anions or none in our tests, it missed measured formation enthalpies by 0.05 eV per atom and volumes by 1.5% on average. Its competing phases and elements may have used any of our builds. Put on one zero, their energies agreed within 0.13 meV per atom in nine of ten, but about one magnetic run in fifty ended in another state."}, "notes": ["A learned potential took the relaxation's first steps, and DFT finished it. No distortion of lower symmetry was looked for, except any that an order of spins or orbitals brings, so the crystal may be unstable against one.", "The values with spin–orbit coupling rest on a further run, with no atom moved. All the others leave it out. In our tests on six compounds, our DFT code and VASP differed by 0.01 eV per atom on average in the coupling's effect on the formation energy.", "The hull is built from a list of measured and predicted phases of these elements, in the same method. Most of those were relaxed by a learned potential and then loosely by DFT, which in a few left the potential's cell as it was.", "In our tests the cohesive energies of 22 transition metals missed by 0.4 eV per atom on average, and a compound carries its elements' errors in proportion.", "Without spin–orbit coupling, which lowers free atoms of Tl, Pb, Bi and Po, the cohesive energy is too high.", "The states at the Fermi level are averaged over about 0.1 eV.", "A label such as Ca1 counts that element's sites, in the structure's order.", "The formation energy is relative to fcc Ca, fcc Au and fcc Pb.", "Our list of phases has no other structure of this formula, so none was compared."], "values": {"formation_energy_eV_per_atom": -0.696, "energy_above_hull_meV_per_atom": 3, "cohesive_energy_eV_per_atom": 3.21, "band_gap_eV": 0.0, "states_at_fermi_level_per_eV_per_atom": 0.37, "unenhanced_sommerfeld_coefficient_mJ_per_K2_per_mol_of_atoms": 0.88, "density_g_per_cm3": 7.2, "volume_Å3_per_atom": 28.29, "magnetic_order": "none", "formation_energy_with_spin_orbit_eV_per_atom": -0.72, "band_gap_with_spin_orbit_eV": 0.0, "states_at_fermi_level_with_spin_orbit_per_eV_per_atom": 0.37, "dimensions_of_bonding": 3, "is_polar": false, "nearest_neighbours_Å": {"Ca–Au": 3.13, "Ca–Pb": 3.38}, "neighbours": {"Ca1": "8 Pb at 3.42 Å and 4 Ca at 3.62 Å", "Ca2": "8 Pb (4 at 3.41 and 4 at 3.42 Å) and 4 Ca at 3.62 Å", "Ca3": "4 Au at 3.13 Å, 4 Pb at 3.38 Å and 5 Ca at 3.62 Å", "Au": "8 Ca at 3.13 Å and 4 Au at 3.62 Å", "Pb1": "8 Ca at 3.42 Å and 4 Pb at 3.62 Å [cuboctahedron]", "Pb2": "8 Ca (4 at 3.38 and 4 at 3.41 Å) and 4 Pb at 3.62 Å"}, "lowest_mixture_of_other_formulas": [{"formula": "CaPb", "space_group": "Cmcm", "share_of_atoms": 0.6, "formation_energy_eV_per_atom": -0.658, "structure_is_by_analogy": true}, {"formula": "Ca2AuPb", "space_group": "P4/mmm", "share_of_atoms": 0.4, "formation_energy_eV_per_atom": -0.759, "structure_is_from": "Alexandria"}], "energy_above_that_mixture_meV_per_atom": 3}, "structure": {"cell": {"a": 3.62, "c": 21.588}, "sites": [["Ca", "1a", 0, 0, 0], ["Ca", "2g", 0, 0, 0.2095], ["Ca", "2g", 0, 0, 0.4162], ["Au", "1d", 0.5, 0.5, 0.5], ["Pb", "2h", 0.5, 0.5, 0.1048], ["Pb", "2h", 0.5, 0.5, 0.3138]], "relaxed_in": "r²SCAN", "before_relaxation": {"source": "a calculated one from the Alexandria database", "space_group": "P4/mmm", "cell": {"a": 3.643, "c": 21.688}, "sites": [["Ca", "1a", 0, 0, 0], ["Ca", "2g", 0, 0, 0.2102], ["Ca", "2g", 0, 0, 0.4172], ["Au", "1d", 0.5, 0.5, 0.5], ["Pb", "2h", 0.5, 0.5, 0.1049], ["Pb", "2h", 0.5, 0.5, 0.3138]]}}, "notes_on_the_results": {"notes": ["The relaxed crystal is itself among the listed phases, one from Alexandria.", "No moments survive from a start with parallel spins."]}, "run_times": {"relaxation_and_ground_state": ["The learned potential PET-MAD, first guess at the structure, which DFT may not use (10 atoms): 13 s on 4 vCPUs (AMD EPYC).", "Our DFT code, r²SCAN single point, 4 runs (10 atoms): from 12 s (128 k-points, spin-polarised, light settings) to 21 s (392 k-points) on 4 vCPUs (Intel Xeon), summing to 60 s.", "Our DFT code, r²SCAN relaxation, 2 runs (10 atoms): 10 s (128 k-points, 5 steps) and 21 s (392 k-points, 4 steps) on 16 vCPUs (Intel Xeon).", "Our DFT code, r²SCAN single point with band energies (10 atoms, 162 k-points, bands at 100 k-points): 14 s on 16 vCPUs (Intel Xeon).", "Our DFT code, r²SCAN single point with density of states (10 atoms, 98 k-points, 784-point k-mesh for the density of states): 15 s on 16 vCPUs (Intel Xeon).", "Our DFT code, r²SCAN+SOC single point with density of states (10 atoms, 98 k-points, 784-point k-mesh for the density of states): 57 s on 16 vCPUs (Intel Xeon).", "Together these used 36 vCPU-minutes."]}}